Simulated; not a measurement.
{"material": "amorphous Lu₂O₃ on 4H-SiC", "family": "amorphous insulators on GaN and silicon carbide", "design": {"channel": "4H-SiC", "host": "Lu", "guest": null, "share": 0.1, "nitrogen": 0}, "what": "one cell of amorphous Lu₂O₃", "formula": "Lu40O60", "method": "Quenched from the melt with the learned potential PET-MAD, which also gave the vibrations, and relaxed with its cell in r²SCAN (our DFT code). The gap with vibrations is from one snapshot, so its difference from the gap at rest is noisy. A gap is at Γ. It passes over one filled level for every 20 anions, and up to as many empty ones that are spread over fewer than ten atoms. The optical permittivity is from r²SCAN in VASP.", "check_against_measurements": {"summary": "Barriers for holes were compared with 18 photoemission values from three groups, mostly of simple oxides on GaN. A change of insulator within one group's values was 0.63 eV off, against 1.03 eV for predicting no change, but among the metal oxides alone it was hardly better than predicting no change. Barriers for electrons failed the same check (1.6 eV off, no better than no change), and oxynitrides, the interface's own dipole and the other properties are unchecked.", "properties": {"barrier for holes": {"bar": "missed, with an error in a change of 0.63 eV, where 0.5 was allowed and predicting no change gives 1.03", "least_change_taken_as_resolved": "0.65 eV"}}, "failed": {"barrier for electrons": "an error in a change of 1.63 eV, against a bar of 0.50 and 1.60 for predicting no change"}}, "known_limit": "Against 12 measured cases on GaN and SiC, ten of this method's conduction edges were within about 0.8 eV, as often high as low. MgO's was about 3 eV too low, and that of an oxide of Al and Ti 1.5 eV too high. So a change in the barrier for electrons between insulators was no better than predicting none.", "caveats": ["By our own rule, a cell is partly crystallised if its cations' strongest Bragg peak is over half a perfect crystal's. Glassy ones have 0.15 to 0.4 of it, and some lie between.", "The hybrid's gaps of these glasses can miss those of real films by about 2 eV either way. Silica's is 9.9 eV against a measured 8.9 (Afanas'ev and Stesmans, 2000), and MgO's barriers on GaN are 2.3 eV for holes and 0.1 for electrons, against a measured 1.2 and 2.8 (Supardan and colleagues, 2019)."], "quench_ps": 13.8, "partly_crystallised": false, "density_g_cm3": 9.533, "optical_permittivity_zz": 3.781, "gap_ev": {"r2scan": 3.91, "hse06": 5.065, "dielectric_dependent_pbe0": 5.932, "dielectric_dependent_pbe0_with_vibrations": 5.728}, "cations": {"Lu": {"anions_around": 6.3, "median_bond_angstrom": 2.236}}, "largest_force_left_ev_angstrom": 0.019, "structure_from_learned_potential": {"lattice_angstrom": [[11.294, 0.0, 0.0], [0.0, 11.294, 0.0], [0.0, 0.0, 11.294]], "sites_fractional": [["Lu", 0.786, 0.4228, 0.4246], ["O", 0.7693, 0.5814, 0.9699], ["O", 0.0924, 0.2827, 0.8338], ["Lu", 0.7929, 0.8916, 0.5869], ["Lu", 0.755, 0.1671, 0.7966], ["Lu", 0.6378, 0.7701, 0.369], ["Lu", 0.4605, 0.1956, 0.8837], ["Lu", 0.2507, 0.6032, 0.5816], ["O", 0.9281, 0.4714, 0.5424], ["O", 0.272, 0.5748, 0.7806], ["O", 0.3343, 0.1081, 0.0094], ["Lu", 0.0889, 0.7332, 0.2273], ["O", 0.0891, 0.7042, 0.5943], ["Lu", 0.6664, 0.7214, 0.0523], ["O", 0.7009, 0.8444, 0.1989], ["Lu", 0.6445, 0.2919, 0.188], ["Lu", 0.309, 0.9509, 0.9139], ["O", 0.5198, 0.8579, 0.0286], ["Lu", 0.9171, 0.4556, 0.0103], ["Lu", 0.8552, 0.9405, 0.2832], ["O", 0.9889, 0.5427, 0.8442], ["O", 0.9778, 0.9799, 0.6049], ["Lu", 0.6556, 0.4299, 0.8927], ["O", 0.1326, 0.8549, 0.3787], ["Lu", 0.521, 0.3514, 0.6178], ["Lu", 0.1814, 0.2316, 0.0135], ["O", 0.8163, 0.6961, 0.655], ["O", 0.5567, 0.3298, 0.0181], ["Lu", 0.6115, 0.1083, 0.4099], ["Lu", 0.1378, 0.0038, 0.2384], ["Lu", 0.3853, 0.7343, 0.1146], ["O", 0.8998, 0.0704, 0.8666], ["Lu", 0.1038, 0.3792, 0.468], ["O", 0.7099, 0.265, 0.3649], ["Lu", 0.2948, 0.1677, 0.547], ["Lu", 0.4122, 0.5406, 0.3565], ["O", 0.463, 0.721, 0.2951], ["Lu", 0.24, 0.3823, 0.7737], ["O", 0.6243, 0.794, 0.5527], ["O", 0.3358, 0.7674, 0.531], ["Lu", 0.8627, 0.6937, 0.8356], ["O", 0.6874, 0.0053, 0.6998], ["O", 0.5597, 0.527, 0.7666], ["O", 0.6887, 0.5909, 0.4087], ["O", 0.5082, 0.6018, 0.018], ["Lu", 0.1358, 0.6545, 0.9056], ["Lu", 0.9911, 0.9575, 0.976], ["O", 0.6905, 0.4223, 0.5829], ["O", 0.0125, 0.7899, 0.8876], ["O", 0.4346, 0.0114, 0.7921], ["O", 0.5086, 0.7818, 0.7571], ["O", 0.2698, 0.3221, 0.1629], ["Lu", 0.6033, 0.9237, 0.8469], ["O", 0.0456, 0.3484, 0.1015], ["O", 0.2277, 0.5322, 0.4026], ["Lu", 0.3418, 0.8767, 0.3679], ["Lu", 0.6346, 0.6074, 0.6035], ["O", 0.8422, 0.8007, 0.4153], ["O", 0.8831, 0.2207, 0.6635], ["O", 0.0803, 0.5983, 0.0791], ["O", 0.8268, 0.3549, 0.8668], ["O", 0.2888, 0.0634, 0.3303], ["O", 0.8074, 0.3647, 0.1389], ["O", 0.1415, 0.0084, 0.8628], ["O", 0.5986, 0.2789, 0.7785], ["O", 0.2917, 0.9836, 0.5724], ["Lu", 0.4625, 0.8938, 0.6104], ["O", 0.3071, 0.5691, 0.1735], ["Lu", 0.6198, 0.0089, 0.115], ["Lu", 0.1458, 0.4718, 0.2116], ["O", 0.9897, 0.8741, 0.1603], ["Lu", 0.3729, 0.2271, 0.2878], ["O", 0.2975, 0.7563, 0.9435], ["Lu", 0.9303, 0.1453, 0.4888], ["O", 0.4797, 0.2095, 0.4911], ["O", 0.3272, 0.3488, 0.9341], ["O", 0.7775, 0.0267, 0.4489], ["Lu", 0.9295, 0.2208, 0.1972], ["O", 0.0126, 0.5874, 0.3213], ["O", 0.4479, 0.5219, 0.544], ["Lu", 0.4094, 0.4335, 0.0806], ["O", 0.7817, 0.0898, 0.1737], ["O", 0.3603, 0.2631, 0.7022], ["O", 0.2538, 0.8461, 0.1858], ["O", 0.7481, 0.8215, 0.9221], ["Lu", 0.1348, 0.8803, 0.5615], ["O", 0.5391, 0.1322, 0.2311], ["O", 0.2657, 0.3021, 0.4163], ["Lu", 0.4338, 0.6444, 0.8437], ["O", 0.5136, 0.9404, 0.418], ["O", 0.4909, 0.3952, 0.2541], ["Lu", 0.037, 0.1165, 0.7435], ["O", 0.0651, 0.1029, 0.0941], ["O", 0.988, 0.0719, 0.3239], ["O", 0.1374, 0.4466, 0.6349], ["Lu", 0.9413, 0.6525, 0.491], ["O", 0.1042, 0.1997, 0.569], ["O", 0.9569, 0.3045, 0.369], ["Lu", 0.9529, 0.397, 0.7179], ["O", 0.6229, 0.0887, 0.9448]]}, "structure_after_r2scan": {"lattice_angstrom": [[11.295, -0.158, -0.038], [-0.158, 10.739, -0.057], [-0.038, -0.057, 11.432]], "sites_fractional": [["Lu", 0.8085, 0.4702, 0.4058], ["O", 0.7628, 0.5688, 0.9902], ["O", 0.0617, 0.2921, 0.8558], ["Lu", 0.8046, 0.8946, 0.591], ["Lu", 0.7412, 0.1631, 0.7842], ["Lu", 0.6071, 0.7483, 0.3758], ["Lu", 0.4645, 0.1613, 0.8963], ["Lu", 0.3032, 0.625, 0.6222], ["O", 0.9517, 0.5386, 0.5151], ["O", 0.3026, 0.5367, 0.8138], ["O", 0.3559, 0.0718, 0.0368], ["Lu", 0.1027, 0.7019, 0.1215], ["O", 0.1846, 0.7561, 0.7213], ["Lu", 0.668, 0.6849, 0.1031], ["O", 0.6863, 0.8421, 0.2323], ["Lu", 0.628, 0.3656, 0.2005], ["Lu", 0.2715, 0.9328, 0.9204], ["O", 0.5289, 0.8177, 0.0252], ["Lu", 0.931, 0.4046, 0.9739], ["Lu", 0.8554, 0.9198, 0.3017], ["O", 0.9479, 0.5494, 0.8257], ["O", 0.9879, 0.9901, 0.6065], ["Lu", 0.6456, 0.415, 0.9179], ["O", 0.142, 0.8747, 0.4292], ["Lu", 0.5295, 0.3744, 0.6193], ["Lu", 0.1606, 0.1997, 0.9945], ["O", 0.7647, 0.7647, 0.7414], ["O", 0.5252, 0.3089, 0.0311], ["Lu", 0.6208, 0.1192, 0.401], ["Lu", 0.1319, 0.986, 0.2432], ["Lu", 0.3819, 0.7254, 0.1347], ["O", 0.8879, 0.0564, 0.8623], ["Lu", 0.1069, 0.4206, 0.4972], ["O", 0.7322, 0.2928, 0.3402], ["Lu", 0.3068, 0.2056, 0.4867], ["Lu", 0.3661, 0.5159, 0.3586], ["O", 0.4357, 0.7115, 0.3132], ["Lu", 0.2253, 0.3532, 0.7524], ["O", 0.6391, 0.797, 0.5455], ["O", 0.3489, 0.7998, 0.5559], ["Lu", 0.855, 0.7001, 0.8867], ["O", 0.6663, 0.0014, 0.6902], ["O", 0.5602, 0.5231, 0.7904], ["O", 0.6824, 0.5651, 0.2778], ["O", 0.5068, 0.573, 0.0449], ["Lu", 0.1293, 0.6238, 0.8487], ["Lu", 0.9347, 0.9511, 0.0154], ["O", 0.7233, 0.4707, 0.5812], ["O", 0.019, 0.7748, 0.9531], ["O", 0.4295, 0.9788, 0.8145], ["O", 0.5088, 0.763, 0.7461], ["O", 0.249, 0.2916, 0.1328], ["Lu", 0.6262, 0.8911, 0.8495], ["O", 0.0173, 0.2827, 0.1035], ["O", 0.2103, 0.5927, 0.463], ["Lu", 0.3359, 0.8797, 0.3875], ["Lu", 0.6299, 0.6403, 0.6514], ["O", 0.8648, 0.7828, 0.4369], ["O", 0.8764, 0.2321, 0.6453], ["O", 0.0855, 0.5235, 0.0284], ["O", 0.8006, 0.3515, 0.8376], ["O", 0.2926, 0.0781, 0.3221], ["O", 0.7805, 0.3418, 0.0918], ["O", 0.1713, 0.0366, 0.8002], ["O", 0.5752, 0.2666, 0.7743], ["O", 0.3251, 0.0354, 0.5709], ["Lu", 0.4824, 0.9289, 0.6215], ["O", 0.2795, 0.5564, 0.1795], ["Lu", 0.6417, 0.9922, 0.1052], ["Lu", 0.1212, 0.4179, 0.2126], ["O", 0.9893, 0.8463, 0.1933], ["Lu", 0.3891, 0.1775, 0.1954], ["O", 0.2762, 0.7335, 0.9713], ["Lu", 0.9553, 0.1513, 0.4865], ["O", 0.5038, 0.2313, 0.4914], ["O", 0.3148, 0.2909, 0.9051], ["O", 0.7876, 0.0383, 0.4496], ["Lu", 0.8788, 0.2258, 0.2157], ["O", 0.0355, 0.5918, 0.2666], ["O", 0.4815, 0.5592, 0.5306], ["Lu", 0.3693, 0.4214, 0.0556], ["O", 0.8201, 0.0458, 0.1445], ["O", 0.3398, 0.3651, 0.6091], ["O", 0.2455, 0.8299, 0.2068], ["O", 0.7606, 0.8371, 0.9926], ["Lu", 0.1773, 0.9208, 0.6206], ["O", 0.5741, 0.1342, 0.2192], ["O", 0.2325, 0.3614, 0.3684], ["Lu", 0.4415, 0.6517, 0.8792], ["O", 0.5176, 0.9474, 0.4179], ["O", 0.4463, 0.3793, 0.2429], ["Lu", 0.017, 0.128, 0.7485], ["O", 0.1149, 0.0174, 0.0532], ["O", 0.9861, 0.0812, 0.314], ["O", 0.1146, 0.4873, 0.6792], ["Lu", 0.038, 0.6986, 0.4203], ["O", 0.1226, 0.2296, 0.5778], ["O", 0.9684, 0.3373, 0.368], ["Lu", 0.8959, 0.4346, 0.6827], ["O", 0.6366, 0.073, 0.9343]]}, "run_times": ["r²SCAN and HSE06 on the channel's crystal in our DFT code (8 atoms): 8 s on 16 vCPUs (Intel Xeon).", "melt, quench and vibrations of the glass with PET-MAD, 6 runs (100 atoms): 776 to 1,995 s each on 4 vCPUs (AMD EPYC, Intel Xeon).", "r²SCAN relaxation of the glass in our DFT code, 6 runs (100 atoms): 135 to 831 s each on 16 vCPUs (AMD EPYC).", "levels of the glass in our DFT code, once with HSE06 and twice with dielectric-dependent PBE0, 6 runs (100 atoms): 531 to 915 s each on 16 vCPUs (AMD EPYC, Intel Xeon).", "melt and quench of the insulator on the channel with PET-MAD, 10 runs (275 atoms): 764 to 1,769 s each on 16 vCPUs (AMD EPYC, Intel Xeon).", "r²SCAN relaxation of the stack in our DFT code, 10 runs (371 atoms): 278 to 1,493 s each on 16 vCPUs (AMD EPYC, Intel Xeon)."]}